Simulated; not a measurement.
{"formula": "Np(IO3)4", "space_group": "P4_2/n", "property": "band gap", "method": {"name": "HSE06, without phonons or spin–orbit coupling", "program": "dft", "known_error": "We have no test on such magnets, and in our tests on four magnetic dioxides of actinides HSE06 missed the measured gap by 0.3 eV on average."}, "notes": ["The least direct gap is taken within one spin.", "Spin–orbit coupling, which is left out, splits a partly filled f shell, and may change this gap markedly.", "The remaining notes are on the crystal's structure and ground state.", "A partly filled 5f shell has several states in r²SCAN, and a calculation can end in one that is up to 0.1 eV per atom above the lowest, with another gap and another ranking of the magnetic orders.", "The ground state's moments on neptunium are the spins alone, without the orbital moments that spin–orbit coupling brings. The real moments on neptunium, and their order, may be quite different, or they may vanish.", "r²SCAN puts the filled 5f levels of neptunium too high and the empty ones too low, so the real gap may be much wider than r²SCAN's, as it was by 1.5 to 2 eV in our tests of three dioxides.", "r²SCAN+rVV10 can choose the wrong magnetic order, or give one to a crystal that really has none."], "caution": "The crystal's structure or ground state is in some doubt; see the notes after the results.", "structure": {"origin_choice": 2, "cell": {"a": 9.771, "c": 5.297}, "sites": [["Np", "2a", 0.25, 0.25, 0.25], ["I", "8g", 0.0289, 0.7488, 0.22], ["O", "8g", 0.0565, 0.3352, 0.0436], ["O", "8g", 0.0922, 0.326, 0.5514], ["O", "8g", 0.1259, 0.8356, 0.7545]], "relaxed_in": "r²SCAN+rVV10", "starting_structure": "a measured one from the Crystallography Open Database"}, "values": {"band_gap_eV": 3.71, "gap_type": "indirect, but nearly direct", "valence_top_at": "R", "conduction_bottom_at": "A", "least_direct_gap_eV": 3.73, "least_direct_gap_at": "R", "band_gap_with_spin_orbit_eV": null}, "ground_state": {"method": "r²SCAN+rVV10", "program": "dft", "energy_above_hull_meV_per_atom": 6, "band_gap_eV": 1.6, "band_gap_with_spin_orbit_eV": 1.44, "magnetic_order": "ferromagnetic", "kind_of_order_is_decided_in_this_method": false}, "notes_on_the_results": {"notes": ["Both edges belong to the majority spin.", "HSE06 with spin–orbit coupling isn't set up here for magnets. The change that the coupling makes in r²SCAN+rVV10 would leave a gap of 3.55 eV, but what it does to this partly filled shell there needn't hold in HSE06.", "The remaining notes are on the crystal's structure and ground state.", "The magnetic order is undecided, since the lowest states are too close to rank with confidence.", "The ground state's band edges weren't searched for again with spin–orbit coupling, so its gap with that may be too wide."]}, "run_times": {"this_property": ["HSE06 single point with band energies (34 atoms, 16 k-points, bands at 2 k-points, spin-polarised): 8.3 min on 16 vCPUs (AMD EPYC).", "HSE06 single point with band energies (34 atoms, 16 k-points, bands at 2 k-points, spin-polarised): 5.2 min on 32 vCPUs (AMD EPYC).", "PBEsol+U single point, 2 runs (34 atoms, 8 k-points, spin-polarised): 22 to 32 s each on 4 vCPUs (AMD EPYC).", "PBEsol+U search for the lowest filling of the orbitals (34 atoms, 8 k-points, spin-polarised, light settings): 3.5 min on 4 vCPUs (AMD EPYC).", "Together these used 5.3 vCPU-hours."]}}